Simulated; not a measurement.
{"subject": "Segregation of C in place of Si to the coincidence interface of tetragonal MoSi2(110) with N-terminated TiN(111)", "series": ["Guests in place of Si at the coincidence interface of tetragonal MoSi2(110) with N-terminated TiN(111), in which the guest changes", "C in place of Si at the interfaces of MoSi2 (C11b), in which the other material or the faces that meet changes"], "method": "Plane-wave PAW r²SCAN, at a cutoff of 510 eV, with no spin–orbit coupling, zero-point energy or entropy. The periodic cell has 141 sites and one guest for every 0.71 nm² of the interface, 9.0 Å from its images. Its size is fixed, and its second interface, whose atoms are held, is 14.2 Å away across the MoSi2. The learned potential PET-MAD proposed forms at the interface from 59 starts. r²SCAN relaxed 7 of those forms, mostly the likeliest to be lowest. The perfect crystal, in a cell of 81 sites, was searched likewise. Throughout, the perfect crystal included, the guest replaces one Si atom. It may prefer another sort of site, which isn't compared here. A guest beside a vacancy wasn't tried, and a large one may lie lower there. Nor was it tried on the sites of the TiN or inside that, where it may lie lower. Relaxations ran to 0.015 eV/Å, looser than the program's default, on 6 k-points with a Gaussian smearing of 0.25 eV. Each energy is a single point on 35 k-points, at a smearing of 0.15 eV, with a search for lower electronic states, extrapolated to no smearing. In those the program solves a few k-points and interpolates to the rest, which isn't its default, and the search's trials take a coarser mesh. The other cells' meshes are about as dense. The other methods are such single points on r²SCAN's lowest structures, scaled to their own volume of MoSi2: PBEsol (480 eV, lengths × 0.9978) and RPBE (480 eV, lengths × 1.0101). Neighbours are an element's atoms up to 1.25 times as far as its nearest. A segregation energy is a form's energy less that of the guest's lowest form in the perfect crystal, so a negative one means that the interface binds it. The perfect crystal's lowest form was also relaxed in r²SCAN in a cell of 432 sites. That changes its lowest energy by -0.02 eV in r²SCAN, -0.01 eV in PBEsol and -0.01 eV in RPBE, and the segregation energies count from there. Whether the guest would dissolve or precipitate isn't tested.", "known_errors": "In our tests on 6 cases at interfaces, twice the area moved the lowest segregation energy by 0.04 eV on average (8% of the mean size, and at most 0.11 eV), and the change in the work of separation by 0.07 eV on average (8% of the mean size, and at most 0.18 eV). Harder searches on other potentials found a form over 0.05 eV lower, in the bulk or at the interface, in none of 20 random cases, and on the faces in 4 of 20. None of those tests had a compound wire or SiO2. In MoSi2 and WSi2 a defect's energy can converge slowly with the cell's size. So a weak binding's sign may differ at a lower coverage. ", "lab_check": "Too few measurements could be compared to pass or fail our segregation energies at interfaces. Against the only one, a loosely measured enthalpy at Al's interface with Al₂O₃, r²SCAN bound the guest too weakly, by 57% of the measured size.", "clean_interface": {"method": "r²SCAN", "surface_cells_of_wire_and_partner": [4, 9], "angle_between_their_shortest_lattice_vectors_deg": 0.1, "wire_strain_percent": 0, "partner_principal_strains_percent": [0.9, 0.6], "wire_thickness_A": 14.2, "partner_thickness_A": 9.4, "wire_atoms_in_a_full_layer": 12, "wire_atoms_added_at_the_interface": 6, "wires_outer_layers": [{"atoms": 6, "spacing_from_the_partners_first_layer_A": 0.97}, {"atoms": 12, "spacing_from_the_partners_first_layer_A": 3.25}], "pairs_across_the_interface": {"Mo-N": {"shortest_A": 2.11, "within_2.7_A": {"pairs_per_nm2": 8.5, "mean_A": 2.15}}, "Mo-Ti": {"shortest_A": 2.66, "within_3.77_A": {"pairs_per_nm2": 8.5, "mean_A": 2.81}}, "Si-N": {"shortest_A": 1.81, "within_2.18_A": {"pairs_per_nm2": 16.9, "mean_A": 1.86}}, "Si-Ti": {"shortest_A": 2.41, "within_3.25_A": {"pairs_per_nm2": 14.1, "mean_A": 2.8}}}, "work_of_separation_J_m2": 3.15, "parted_face": "The faces keep the interface's own arrangement or number of atoms, so they aren't both perfect.", "work_of_adhesion_against_a_perfect_face_J_m2": 2.27, "work_of_parting_one_layer_within_the_wire_J_m2": 4.23, "found_by": "learned potentials' searches over translations and the number of the wire's formula units, with the lowest forms relaxed in r²SCAN. The orientation and termination were chosen, and the interface was kept sharp."}, "in_the_perfect_crystal": [{"form": "in place of Si", "r²SCAN": {"site_without_the_guest": {"neighbours": "9 Si at a mean 2.88 Å and 5 Mo at a mean 2.60 Å", "Voronoi_volume_A3": 13.4}, "guest_off_that_site_A": 0.59, "guest_to_neighbours_A": {"Si": [2.06], "Mo": [2.32, 2.32, 2.32, 2.32]}, "guest_Voronoi_volume_A3": 12.5, "largest_move_of_the_host_A": 0.07, "guest_Bader_charge_e": -1.3}}], "at_the_interface": [{"form": "in place of Si, on the plane", "such_places_per_nm2": 1.41, "r²SCAN": {"site_without_the_guest": {"neighbours": "3 N at a mean 1.91 Å, 1 Ti at a mean 2.41 Å and 1 Mo at a mean 2.42 Å", "Voronoi_volume_A3": 13.2}, "guest_off_that_site_A": 0.96, "guest_to_neighbours_A": {"N": [1.24]}, "guest_Voronoi_volume_A3": 13.4, "largest_move_of_the_host_A": 0.46, "guest_Bader_charge_e": 0.49, "segregation_energy_eV": -1.97}}, {"form": "off its site, 0.8 Å from the plane, with one Si site (the tightest) left empty 2.1 Å away", "such_places_per_nm2": 1.41, "r²SCAN": {"site_without_the_guest": {"neighbours": "3 N at a mean 1.83 Å and 1 Mo at a mean 2.43 Å", "Voronoi_volume_A3": 11.6}, "guest_off_that_site_A": 2.15, "guest_to_neighbours_A": {"Si": [1.83, 2.1], "Mo": [1.97, 2.06]}, "guest_Voronoi_volume_A3": 11.6, "largest_move_of_the_host_A": 0.3, "guest_Bader_charge_e": -1.74, "segregation_energy_eV": -1.64}}, {"form": "in place of Si, 1.3 Å from the plane", "such_places_per_nm2": 2.82, "r²SCAN": {"site_without_the_guest": {"neighbours": "5 Mo at a mean 2.59 Å, 5 Si at a mean 2.73 Å and 2 N at a mean 3.69 Å", "Voronoi_volume_A3": 14.3}, "guest_off_that_site_A": 1.31, "guest_to_neighbours_A": {"Si": [1.84], "Mo": [1.93, 2.28, 2.37]}, "guest_Voronoi_volume_A3": 13.1, "largest_move_of_the_host_A": 0.46, "guest_Bader_charge_e": -1.63, "segregation_energy_eV": -1.49}}, {"form": "in place of Si, 1.2 Å from the plane", "such_places_per_nm2": 1.41, "r²SCAN": {"site_without_the_guest": {"neighbours": "4 Si at a mean 2.72 Å and 6 Mo at a mean 2.65 Å", "Voronoi_volume_A3": 14.9}, "guest_off_that_site_A": 0.99, "guest_to_neighbours_A": {"Si": [1.93], "Mo": [2.13, 2.13, 2.44, 2.44]}, "guest_Voronoi_volume_A3": 14.1, "largest_move_of_the_host_A": 0.4, "guest_Bader_charge_e": -1.51, "segregation_energy_eV": -1.46}}, {"form": "in place of Si, 2.0 Å from the plane", "such_places_per_nm2": 1.41, "r²SCAN": {"site_without_the_guest": {"neighbours": "4 Mo at a mean 2.56 Å and 9 Si at a mean 2.85 Å", "Voronoi_volume_A3": 13.9}, "guest_off_that_site_A": 1.05, "guest_to_neighbours_A": {"Si": [1.87], "Mo": [2.07, 2.07, 2.28]}, "guest_Voronoi_volume_A3": 12.7, "largest_move_of_the_host_A": 0.27, "guest_Bader_charge_e": -1.61, "segregation_energy_eV": -1.08}}, {"form": "in place of Si, on the plane", "such_places_per_nm2": 2.82, "r²SCAN": {"site_without_the_guest": {"neighbours": "3 N at a mean 1.85 Å and 2 Mo at a mean 2.73 Å", "Voronoi_volume_A3": 11.9}, "guest_off_that_site_A": 1.15, "guest_to_neighbours_A": {"N": [1.34]}, "guest_Voronoi_volume_A3": 11.3, "largest_move_of_the_host_A": 0.36, "guest_Bader_charge_e": 0.0, "segregation_energy_eV": -0.84}}, {"form": "in place of Si, 2.2 Å from the plane (the roomiest site)", "such_places_per_nm2": 1.41, "r²SCAN": {"site_without_the_guest": {"neighbours": "4 Si at a mean 2.58 Å and 4 Mo at a mean 2.63 Å", "Voronoi_volume_A3": 16.6}, "guest_off_that_site_A": 0.88, "guest_to_neighbours_A": {"Si": [1.88], "Mo": [2.04, 2.3, 2.3]}, "guest_Voronoi_volume_A3": 15.3, "largest_move_of_the_host_A": 0.2, "guest_Bader_charge_e": -1.54, "segregation_energy_eV": -0.28}}], "lowest_form": {"segregation_energy_eV": {"r²SCAN": -1.97, "PBEsol": -1.76, "RPBE": -2.06}, "agreement": "The methods agree on the sign. In r²SCAN, PBEsol and RPBE the interface binds the guest. They span 0.30 eV, or 15% of the largest."}, "cohesion": {"method": "The cell is parted between its two materials by 13 Å of vacuum, with a dipole correction, and relaxed. The change in the work of separation is the guest's energy on the faces less that in its lowest form at the interface (Rice and Wang's measure), so a positive one strengthens it and a negative one embrittles it. This is ideal brittle parting, with no plasticity, and it matters only as far as the guest gathers there. r²SCAN relaxed 7 of the potential's forms on the faces. The two materials stay joined at the cell's second interface.", "lab_check": "This sort missed its lab check, of the sign of a guest's effect on adhesion. With the guest in the lowest form that counted on either face, r²SCAN (in some cases r²SCAN+rVV10) had the right sign in 12 of 13 cases where it lowers a measured adhesion, and in 6 of 11 where it raises one (3 of 11 before we found values on oxides' faces unsound, and stopped counting them). With the guest kept on the wire's face those were 9 of 13 and 9 of 11. Most of the measurements are loose, and a bare face can be far more reactive than a real one.", "doubts": ["Some of these results are doubtful; see the notes after them."], "with_the_guest_on_the_face_of_the_wire": {"form": "in place of Si, 0.4 Å beneath the outermost plane of the face of MoSi2, though open to the vacuum", "r²SCAN": {"site_without_the_guest": {"neighbours": "3 Mo at a mean 2.48 Å and 7 Si at a mean 3.59 Å"}, "guest_off_that_site_A": 0.62, "guest_to_neighbours_A": {"Mo": [2.0, 2.01, 2.02]}, "largest_move_of_the_host_A": 0.16, "guest_Bader_charge_e": -1.06, "change_in_work_function_eV": -0.06, "segregation_energy_eV": -2.63}}, "with_the_guest_on_the_face_of_the_other_material": {"form": "0.6 Å beyond the outermost plane of the face of TiN, with one Si site left empty on the other face", "r²SCAN": {"site_without_the_guest": {"neighbours": "3 Si at a mean 2.65 Å and 2 Mo at a mean 2.48 Å"}, "guest_to_neighbours_A": {"N": [1.24, 1.24]}, "largest_move_of_the_host_A": 0.48, "guest_Bader_charge_e": 1.56, "change_in_work_function_eV": -0.87}}, "notes_on_the_results": {"doubts": ["The host's moves on the faces count from a stored cell, which moves by up to 1.1 Å with no guest.", "In r²SCAN, PBEsol and RPBE, on the faces, the cell without the guest is magnetic, and the guest can change its moments.", "So its faces are metastable, and the value of a guest that disturbs them is unsure by up to about 0.3 eV."]}}, "structure": {"about": "The lowest form at the interface, relaxed in r²SCAN, in Å, from the guest outwards. The interface is normal to z.", "cell": [[9.035, 0.0, 0.0], [4.496, 7.837, 0.0], [1.022, 0.592, 23.645]], "atoms": "C 0.00 0.00 0.00; N 0.50 0.29 1.10; Mo -0.63 -0.37 -1.93; Ti -1.09 -0.63 2.28; Si 1.55 0.90 -1.93; N -0.91 -2.36 1.36; N -2.50 0.39 1.36; Si 1.53 -1.76 -1.94; Si -0.77 2.20 -1.94; Ti 2.09 -0.55 2.53; Ti 0.57 2.09 2.53; N -0.90 3.15 1.20; N 2.28 -2.35 1.20; Si -0.75 -2.91 -1.89; Si -2.90 0.79 -1.89; N 1.92 3.02 1.33; N 3.57 0.16 1.33; Si 0.61 3.84 0.37; Si 3.63 -1.38 0.37; Si -2.97 -1.72 -1.97; N 0.57 -1.38 3.69; N -0.91 1.19 3.69; Ti -2.40 2.04 2.55; Ti 0.57 -3.09 2.55; Si 0.39 0.22 -4.17; Mo 3.79 -0.50 -1.95; Mo 1.44 3.53 -1.95; N 2.09 1.21 3.66; Si 3.69 2.14 -1.81; N -2.41 -1.40 3.73; Ti -3.88 -0.52 2.53; Ti -2.38 -3.11 2.53; Si -1.86 -1.08 -4.22; Ti 3.57 2.07 2.35; Mo 0.38 -2.39 -4.19; Mo -1.88 1.52 -4.19; N -4.07 -2.36 1.23; Ti 0.55 0.32 4.90; Si 2.65 -1.08 -4.20; Si 0.38 2.84 -4.20; Mo 3.56 3.73 0.26; Mo 5.01 1.23 0.26; Mo 2.65 1.53 -4.18; N 0.58 3.81 3.75; N 3.59 -1.39 3.75; Ti -0.90 -2.22 4.93; Ti -2.37 0.33 4.93; Ti 2.11 -2.29 4.98; Ti -0.93 2.97 4.98; Si -1.87 -3.70 -4.17; Si -4.14 0.21 -4.17; Ti 3.56 0.35 4.91; Ti 2.08 2.92 4.91; N 5.30 3.07 1.30; N -0.91 -0.53 6.19; Mo -4.13 -2.39 -4.21; N 3.59 3.80 3.69; N 5.08 1.22 3.69; Si -5.26 -3.05 -2.00; Mo -0.75 -0.44 -6.46; N 2.10 -0.51 6.15; N 0.60 2.07 6.15; Ti -3.91 -2.26 4.92; Si 1.52 0.88 -6.47; Ti -5.43 -3.15 2.69; Si 1.49 -1.75 -6.47; Si -0.78 2.17 -6.47; N -2.43 2.08 6.15; N 0.59 -3.14 6.15; Si 4.88 2.83 -4.16; Si -0.74 -3.05 -6.46; Si -3.01 0.88 -6.46; Mo 6.02 3.49 -1.94; N -3.92 -0.51 6.14; N -2.40 -3.15 6.14; Si -3.02 -1.75 -6.47; N 3.59 2.08 6.16; Mo 3.76 -0.44 -6.46; Mo 1.49 3.48 -6.46; Ti 0.62 -1.40 7.46; Ti -0.90 1.24 7.46; Ti 5.11 2.96 4.91; Si 6.66 3.86 0.38; Si 3.74 2.17 -6.46; Ti 2.10 1.22 7.41; Ti -2.43 -1.41 7.47; Ti 3.61 -1.43 7.39; Ti 0.56 3.84 7.39; N 6.60 3.82 3.75; Si -6.42 -3.72 -4.18; N 0.69 0.40 8.53; Si 0.36 0.21 -8.72; N -5.41 -3.13 6.19; N -0.90 -2.39 8.44; N -2.52 0.41 8.44; Si -5.26 -3.05 -6.46; N 2.11 -2.25 8.43; N -0.90 2.95 8.43; Si -1.87 -1.08 -8.72; Ti 5.10 1.22 7.37; Ti 3.60 3.82 7.37; Mo 0.37 -2.40 -8.72; Mo -1.90 1.51 -8.72; Si 2.64 -1.08 -8.75; Si 0.38 2.83 -8.75; Mo 2.62 1.52 -8.74; N 3.63 0.35 8.59; N 2.11 2.97 8.59; Mo 6.00 3.48 -6.46; N -3.88 -2.25 8.43; Si -1.90 -3.73 -8.74; Si -4.18 0.21 -8.74; Mo -4.15 -2.40 -8.72; Si 1.26 0.73 10.25; N 5.11 2.96 8.53; Si 4.88 2.82 -8.73; Si -0.86 -2.94 10.18; Si -2.98 0.72 10.18; Ti 6.62 3.83 7.42; Mo 1.44 -1.86 10.47; Mo -0.90 2.17 10.47; Si -0.93 -0.54 10.69; Si 3.62 -0.48 10.25; Si 1.39 3.38 10.25; Mo 3.63 2.10 10.07; Mo -0.76 -0.44 -10.96; Mo -3.19 -1.85 10.47; Si 1.51 0.87 -11.06; Si 1.48 -1.75 -11.00; Si -0.78 2.15 -11.00; Si -0.75 -3.08 -11.00; Si -3.05 0.89 -11.00; Si -6.43 -3.72 -8.73; Si -3.06 -1.77 -10.91; Mo 3.73 -0.44 -11.02; Mo 1.48 3.46 -11.03; Si 3.70 2.14 -11.11; Si 5.81 3.37 10.22; Si -5.37 -3.11 10.61; Si -5.27 -3.05 -10.95; Mo 5.97 3.46 -10.95"}, "run_times": ["relaxations with the learned potential PET-MAD, which propose the guest's sites, 3 runs (81 to 141 atoms): 62 to 410 s each on 16 vCPUs (AMD EPYC).", "r²SCAN relaxation, 14 runs (81 to 141 atoms): 51 to 681 s each on 8 vCPUs (AMD EPYC, Intel Xeon).", "r²SCAN single point, with a search for lower electronic states, in the DFT code, 4 runs (81 atoms): 231 to 533 s each on 8 vCPUs (AMD EPYC, Intel Xeon).", "PBEsol stresses of the perfect crystal, for its lattice, in the DFT code (3 atoms): 20 s on 16 vCPUs (AMD EPYC).", "PBEsol single point, with a search for lower electronic states, in the DFT code, 4 runs (81 atoms): 141 to 196 s each on 8 vCPUs (AMD EPYC, Intel Xeon).", "RPBE stresses of the perfect crystal, for its lattice, in the DFT code (3 atoms): 19 s on 16 vCPUs (AMD EPYC).", "RPBE single point, with a search for lower electronic states, in the DFT code, 4 runs (81 atoms): 165 to 208 s each on 8 vCPUs (AMD EPYC, Intel Xeon).", "r²SCAN single point, with a search for lower electronic states, in the DFT code, 8 runs (141 atoms): 521 to 2,067 s each on 16 vCPUs (AMD EPYC, Intel Xeon).", "PBEsol single point, with a search for lower electronic states, in the DFT code (141 atoms): 323 s on 16 vCPUs (AMD EPYC).", "PBEsol single point, with a search for lower electronic states, in the DFT code, 2 runs (141 atoms): 29 to 33 s each on one H200.", "RPBE single point, with a search for lower electronic states, in the DFT code (141 atoms): 737 s on 16 vCPUs (Intel Xeon).", "RPBE single point, with a search for lower electronic states, in the DFT code, 2 runs (141 atoms): 32 to 33 s each on one H200.", "r²SCAN relaxation (141 atoms): 34 s on one H200.", "r²SCAN relaxation, 6 runs (141 atoms): 1,008 to 2,550 s each on 16 vCPUs (AMD EPYC, Intel Xeon).", "r²SCAN relaxation, 7 runs (141 to 432 atoms): 15 to 70 s each on one H100.", "r²SCAN single point, with a search for lower electronic states, in the DFT code (141 atoms): 35 s on one H200.", "r²SCAN single point, with a search for lower electronic states, in the DFT code, 5 runs (141 to 432 atoms): 45 to 104 s each on one H100.", "PBEsol single point, with a search for lower electronic states, in the DFT code, 5 runs (141 to 432 atoms): 22 to 49 s each on one H100.", "RPBE single point, with a search for lower electronic states, in the DFT code, 5 runs (141 to 432 atoms): 31 to 42 s each on one H100.", "rev-vdW-DF2 stresses of the perfect crystal, for its lattice, in the DFT code (3 atoms): 36 s on 16 vCPUs (Intel Xeon).", "rev-vdW-DF2 single point, with a search for lower electronic states, in the DFT code, 2 runs (81 atoms): 114 to 119 s each on 8 vCPUs (AMD EPYC).", "rev-vdW-DF2 single point, with a search for lower electronic states, in the DFT code, 2 runs (432 atoms): 28 to 34 s each on one H100."]}